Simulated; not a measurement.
{"formula": "La2RuPd3Ge4", "space_group": "P-4m2", "property": "optical response and colour of a metal", "method": {"name": "r²SCAN", "program": "dft", "known_error": "In our tests on 21 metals, its reflectance near 633 nm missed the measured one by 4 percentage points in the median, but by 19 to 28 in copper, TiN and AuAl₂, and in an earlier test by 38 in VN."}, "notes": ["The spectrum is that of independent particles, without local fields or spin–orbit coupling. The free electrons' damping isn't calculated, but taken as 0.1 eV. The transitions between bands are smeared by 0.1 eV, and their lifetimes, which would smooth peaks and dips, are left out.", "A reflectance is a flat surface's at normal incidence, and the colour is that of its mirror reflection in daylight. They and ε are means over polarisations. The film is free-standing and has that mean ε, and the sunlight is AM1.5G. The sphere is far smaller than the wavelength, and a value for a range is a mean over photon energy.", "r²SCAN misplaces the f levels of La, so the transitions from or to them are unreliable.", "The lowest plasmon is taken as the first energy at which ε₁ rises through zero with an ε₂ under 2, or under 5 if that zero is sharp. The strongest peak of energy loss can lie far higher. Over 8 eV ε₁ often grazes zero, so the plasmon can be many eV wide, and another zero could have counted. Its energy hasn't been tested against measurement."], "values": {"unscreened_plasma_energy_of_free_electrons_eV": 3.93, "least_unscreened_plasma_energy_over_polarisations_eV": 1.69, "polarisation_of_plasmon_and_onset": "across c", "lowest_plasmon_eV": 13.52, "interband_onset_eV": null, "reflectance_percent": {"450 nm": 48, "550 nm": 51, "633 nm": 55, "650 nm": 56}, "permittivity_at_633_nm": {"ε1": -3.6, "ε2": 17}, "interband_ε2": {"0.5 eV": 51, "0.75 eV": 45, "1 eV": 34, "1.25 eV": 25, "1.5 eV": 22, "2 eV": 16, "3 eV": 8.5, "5 eV": 8.3}, "plasmonic_quality_−ε1/ε2_at_633_nm": 0.21, "colour_CIELAB": {"L*": 77, "a*": 2, "b*": 5, "C*": 5}, "sunlight_absorbed_by_an_opaque_piece_percent": 43, "daylight_through_a_10_nm_film_percent": 31, "width_of_hyperbolic_range_eV": 0.0, "absorption_of_a_small_sphere_in_water_um2_per_um3": {"400 to 700 nm": 21, "700 to 1350 nm": 5.9}, "mean_interband_ε2_from_800_to_2500_nm": 34}, "structure": {"cell": {"a": 4.295, "c": 10.386}, "sites": [["La", "2g", 0, 0.5, 0.2552], ["Ru", "1a", 0, 0, 0], ["Pd", "1b", 0.5, 0.5, 0], ["Pd", "2g", 0, 0.5, 0.6303], ["Ge", "1c", 0.5, 0.5, 0.5], ["Ge", "1d", 0, 0, 0.5], ["Ge", "2g", 0, 0.5, 0.8742]], "relaxed_in": "r²SCAN", "starting_structure": "a calculated one from the Alexandria database"}, "ground_state": {"method": "r²SCAN", "program": "dft", "energy_above_hull_meV_per_atom": 19, "magnetic_order": "none"}, "notes_on_the_results": {"notes": ["The free electrons' plasma energy is 3.93 eV (4.7 across c and 1.7 along c). The plasmon is given for light polarised across c, where the crystal conducts best. That polarisation's ε₁ first rises through zero at 3.24 eV, but with an ε₂ of 7.8 that is too damped to count as a plasmon. The lowest zero that is sharp, or has little loss, is the plasmon at 13.52 eV.", "For light polarised across c, the ε₂ of the transitions between bands is already over 1 at 0.3 eV, the lowest energy that is looked at, so no onset is given. A clear window, in which it stays under 1 just above the plasmon, is looked for only where the plasmon lies under 5 eV.", "At 633 nm, by axis, ε is −6.3 + 18i across c and 1.8 + 15i along c. Depending on the polarisation, it reflects 60% across c and 47% along c, a contrast of 13 points.", "The absorption of a small sphere of it in water has no strong, clear peak between 0.5 and 5 eV, but rises to 53 μm² per μm³ by 5 eV. The sphere's plasmon needs ε₁ near −3.5 and a small ε₂.", "From 5.13 eV to 6.21 eV, ε₁ is negative for one polarisation and positive for another, and that is the widest of several such stretches. But to count as hyperbolic it has to be larger in size than ε₂ in both, and no such range is 0.05 eV wide. Within that stretch it comes nearest at 5.76 eV, where ε is 1.2 + 7.2i across c and −2.1 + 8.9i along c."]}, "run_times": {"this_property": ["r²SCAN single point with independent-particle optics (10 atoms, 294 k-points, 147-point k-mesh for the optics, 176 bands, k·p interpolation between the k-points): 1.9 min on 4 vCPUs (AMD EPYC)."]}}